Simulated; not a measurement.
{"material": "amorphous La₇₅Mg₂₅ oxide", "nominal_atomic_percent": {"La": 31.58, "Mg": 10.53, "O": 57.89}, "how_its_cells_were_made": "The learned potential PET-MAD-S 1.6 cooled 6 melts of about 101 atoms (starting temperature 3700 to 3900 K) at 81 to 87 K/ps, with its pressure corrected to DFT's, to 45% of their starting temperature, and then to 300 K in a few ps. VASP, in r²SCAN+rVV10 without spin, then relaxed each glass's atoms and volume at 0 K. Springs kept the hot anions from pairing. So fast a quench leaves more disorder than a real glass has, and the composition may really crystallise or unmix.", "cell": "Number 5 of 6. One cell's values scatter about the glass's.", "atoms_in_the_cell": {"La": 32, "Mg": 10, "O": 58}, "structure": {"method": "A learned potential's quench, last relaxed in r²SCAN+rVV10 by our DFT code.", "cubic_cell_side_angstrom": 11.802, "positions_angstrom": {"La": [[4.04, 11.58, 0.86], [5.1, 8.42, 6.39], [3.51, 2.88, 3.97], [11.39, 7.49, 8.92], [10.69, 0.83, 11.36], [6.08, 8.45, 1.03], [6.45, 10.0, 9.34], [8.64, 6.9, 7.06], [3.0, 2.6, 9.13], [8.67, 2.31, 5.34], [2.96, 8.98, 3.36], [0.47, 0.0, 3.63], [1.32, 6.02, 2.76], [6.51, 2.57, 1.51], [2.0, 5.78, 6.63], [10.99, 3.19, 2.48], [8.44, 10.53, 6.41], [2.55, 10.97, 9.66], [0.37, 5.11, 11.11], [4.1, 5.21, 0.61], [9.01, 11.16, 2.72], [11.46, 8.46, 5.15], [0.94, 9.17, 0.44], [7.58, 5.24, 3.45], [7.38, 6.03, 10.66], [5.71, 11.5, 4.06], [11.33, 10.89, 8.16], [5.55, 4.68, 6.93], [9.79, 7.42, 1.48], [0.12, 2.38, 6.45], [3.27, 7.55, 9.7], [2.79, 11.72, 6.34]], "Mg": [[6.58, 2.76, 10.05], [10.64, 5.29, 5.43], [9.3, 9.62, 10.82], [4.67, 5.95, 3.84], [1.97, 2.64, 0.42], [7.21, 11.62, 0.2], [9.2, 4.15, 8.57], [7.85, 8.37, 4.17], [5.47, 1.23, 7.44], [8.61, 0.9, 8.62]], "O": [[7.73, 8.42, 10.76], [7.93, 0.29, 4.7], [8.52, 2.59, 9.52], [6.32, 1.37, 11.36], [7.18, 8.53, 7.57], [7.04, 0.29, 2.07], [2.6, 4.04, 10.97], [8.65, 3.22, 2.93], [1.43, 6.2, 9.05], [10.81, 1.78, 4.42], [1.15, 0.79, 8.04], [8.03, 8.88, 2.29], [3.89, 10.07, 5.18], [2.2, 3.78, 2.06], [11.41, 6.57, 6.66], [5.82, 10.37, 11.53], [0.21, 4.55, 4.33], [9.23, 6.65, 4.67], [10.71, 8.3, 11.29], [10.04, 5.6, 9.65], [1.88, 7.35, 4.78], [0.11, 8.26, 2.6], [4.11, 6.53, 7.61], [9.55, 9.63, 4.49], [3.02, 9.54, 11.38], [0.66, 10.55, 5.63], [1.28, 9.14, 8.76], [7.77, 6.26, 1.21], [10.16, 8.91, 7.3], [4.56, 1.48, 2.44], [7.51, 5.34, 8.27], [4.7, 1.29, 5.6], [3.93, 0.5, 8.35], [6.72, 9.64, 5.11], [4.84, 9.93, 2.41], [9.93, 0.85, 7.13], [1.81, 1.42, 4.81], [6.13, 4.16, 11.42], [5.13, 6.9, 11.13], [3.79, 6.93, 2.42], [9.23, 10.98, 9.36], [4.39, 9.34, 8.54], [0.02, 2.87, 0.11], [6.99, 0.13, 7.82], [1.98, 10.77, 2.13], [5.35, 4.46, 2.66], [7.06, 4.0, 5.38], [9.98, 3.95, 6.72], [11.1, 5.44, 1.53], [3.8, 4.87, 5.18], [10.91, 0.71, 1.84], [0.21, 11.01, 10.64], [9.05, 11.05, 0.32], [2.69, 1.12, 11.19], [5.35, 2.94, 8.46], [1.72, 6.77, 0.25], [1.96, 3.55, 7.3], [6.23, 6.88, 4.69]]}}, "density": {"method": "The volume that VASP's r²SCAN+rVV10 gave after the learned potential's quench.", "known_error": "It was 4% from the measured density (root mean square) in 45 oxide glasses and dense films.", "g_per_cm3": 5.67}, "thermal_conductivity": {"method": "Calculated by the harmonic theory of Allen and Feldman, in r²SCAN+rVV10 without spin, by our plane-wave PAW DFT code. That relaxed the cell's atoms again at its volume, to 0.003 eV/Å, and found its force constants by perturbation theory, at 500 eV and Γ. They were interpolated to 4×4×4 wavevectors, with the long-ranged forces of the Born charges. A mode's diffusivity sums its couplings to the others by the heat flux, and we gave that sum's delta function a Gaussian's standard deviation of 0.87 meV, which is four spacings of the lower half of the modes. The modes have Bose–Einstein statistics, and the structure is frozen at every temperature. Anharmonicity, the long free paths of sound waves, any electrons' heat and a film's interfaces are left out.", "known_error": "It usually reads low, and it failed its check on films. For about 55 bulk oxide glasses at room temperature, it gave a median 0.8 of the measured value, and 0.65 to 1.1 for eight in ten. About a quarter of those were measured as diffusivities, which we multiplied by our own heat capacities. For 19 oxide and nitride films the median was 0.8 too, but that range was 0.5 to 1.6, and it predicted the changes between one laboratory's films no better than assuming none. In–Zn and In–Ga–Zn oxides read 0.45 to 0.75, and no oxide of Hf or Zr could be checked. Other temperatures are nearly unchecked, and the cold values can be much lower still, as Si₃N₄'s was at 100 K.", "at_300_k_w_per_m_k": 0.74, "along_x_y_and_z_at_300_k_w_per_m_k": [0.734, 0.772, 0.715], "by_temperature_w_per_m_k": {"100 K": 0.423, "150 K": 0.559, "200 K": 0.647, "250 K": 0.703, "300 K": 0.74, "400 K": 0.783, "500 K": 0.806, "600 K": 0.819}}, "dielectric_response": {"method": "Perturbation theory in r²SCAN+rVV10 by our DFT code, on a shifted 2×2×2 mesh, with the ions' part from the harmonic modes at Γ. One soft mode can dominate that part in a cell.", "known_error": "These weren't themselves checked against measurements. In 356 oxide cells both constants were a median 2% above those of a method in VASP, whose static constant erred by about 25% against measured oxides. That one was 1.6 to 1.8 times too high for five of nine films with much La or Zr, and only 0.4 to 0.6 of the four highest measured constants, those of Nb₂O₅, SrTa₂O₆, LaLuO₃ and a bismuth borate.", "electronic_dielectric_constant": 4.08, "static_dielectric_constant": 23.7, "mean_born_charges_e": {"La": 4.0, "Mg": 1.89, "O": -2.53}}, "run_times": ["r²SCAN+rVV10 relaxation, perturbation theory with a field and Allen–Feldman sums in our DFT code (100 atoms): 712 s on 16 vCPUs (AMD EPYC)."]}